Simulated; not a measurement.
{"formula": "Sc2AuAlC", "space_group": "P4/mmm", "property": "orbital make-up of the electronic states", "method": {"name": "r²SCAN, with Löwdin's projections of the states", "program": "our DFT code", "known_error": "In our tests on 61 crystals, our DFT code and VASP agreed within 0.05 eV on a centre and 1 point on a share nine times in ten, but another choice of orbitals often changes a share by 10 to 60% of itself, and typically moves a centre by 0.1 eV, or by 0.3 for an early metal's d and 0.7 for a metal's p."}, "notes": ["Our DFT code projects the states on free atoms' orbitals, made orthogonal by Löwdin's method, and our own script averages over energy, so counts and shares are approximate.", "A shell's centre is the mean energy of the middle 80% of its filled states, over all its element's atoms, and its marks are the means around their 10% and 90% points. Its count includes its share of the bonds, so a formally empty shell has one too.", "Energies are from the Fermi level, and states are counted down to −12 eV, or −17 for Sc 3d, Al 3p and C 2p. A shell may have gaps between its marks, so its centre is a mean and needn't be a level. Weight in a distant band can pull a mark far out, and the centre too.", "Densities of states are of both spins, and are converged to about 5%, except beside narrow peaks and in dips. Those at the Fermi level are averaged over about 0.1 eV, so beside a steep edge they take in its tail.", "The rest of the states lies in shells that aren't named, such as most elements' outer s, or in no orbital, as between the atoms. Most metals' empty p shells aren't projected on, so their neighbours' counts and shares take in part of that weight.", "The d shell of Sc is wide enough to take in part of the neighbours' states, so its weight in the filled states and at the Fermi level can be too high.", "These states are calculated without spin–orbit coupling, which would split Au 5d."], "values": {"filled_shells": {"Sc 3d": {"electrons_per_atom": 1.8, "centre_eV": -2.57, "lower_mark_eV": -6.8, "upper_mark_eV": -0.3}, "Au 5d": {"electrons_per_atom": 9.6, "centre_eV": -5.06, "lower_mark_eV": -5.5, "upper_mark_eV": -4.3}, "Al 3p": {"electrons_per_atom": 2.2, "centre_eV": null, "lower_mark_eV": null, "upper_mark_eV": -0.8}, "C 2p": {"electrons_per_atom": 3.7, "centre_eV": -3.64, "lower_mark_eV": -6.6, "upper_mark_eV": -1.7}}, "states_at_the_fermi_level_per_eV_per_atom": 0.53, "mean_states_per_eV_per_atom_in_ranges_from_the_fermi_level": {"−1.5 to 0 eV": 0.45, "−0.3 to 0 eV": 0.43, "0 to 0.3 eV": 0.65, "0 to 1.5 eV": 0.49}, "shares_at_the_fermi_level_percent": {"Sc 3d": 59, "Al 3p": 8, "C 2p": 6, "Au 5d": 3, "the rest": 24}, "states_at_the_fermi_level_per_eV_per_atom_of_its_element": {"Sc 3d": 0.79, "Au 5d": 0.088, "Al 3p": 0.2, "C 2p": 0.16}}, "structure": {"cell": {"a": 4.549, "c": 3.891}, "sites": [["Sc", "2e", 0, 0.5, 0.5], ["Au", "1a", 0, 0, 0], ["Al", "1c", 0.5, 0.5, 0], ["C", "1d", 0.5, 0.5, 0.5]], "relaxed_in": "r²SCAN", "starting_structure": "a calculated one from the Alexandria database"}, "ground_state": {"method": "r²SCAN", "program": "our DFT code", "energy_above_hull_meV_per_atom": 65, "magnetic_order": "none"}, "notes_on_the_results": {"notes": ["Part of Al 3p lies far down, among the s bands, which pull its lower mark down to −10.5 eV, and can pull its centre too, which comes out at −4.15 eV, so neither is given as a value.", "Within 1.5 eV of the Fermi level the density of states, per eV and atom and averaged over about 0.1 eV, is highest (0.72) at +1.40 eV. Within 1.5 eV of the Fermi level it is lowest (0.29) at +0.95 eV."]}, "run_times": {"this_property": ["Our DFT code, r²SCAN single point with density of states (5 atoms, 576 k-points, 3,825-point k-mesh for the density of states): 23 s on 4 vCPUs (AMD EPYC)."]}}